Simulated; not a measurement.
{"material": "amorphous Be₀.₇In₀.₃O₁.₁₅ on Si", "family": "amorphous insulators on silicon, germanium and other cubic channels", "design": {"channel": "Si", "host": "Be", "guest": "In", "share": 0.3, "nitrogen": 0}, "what": "one cell of amorphous Be₀.₇In₀.₃O₁.₁₅", "formula": "Be46In20O76", "method": "Quenched from the melt with the learned potential PET-MAD, which also gave the vibrations, and relaxed with its cell in r²SCAN (our DFT code). The gap with vibrations is from one snapshot, so its difference from the gap at rest is noisy. A gap is at Γ. It passes over one filled level for every 20 anions, and up to as many empty ones that are spread over fewer than ten atoms. The optical permittivity is from r²SCAN in VASP.", "check_against_measurements": {"summary": "This method failed its check, against internal photoemission from one group on 12 channels and photoemission from seven groups on silicon. Between channels, a change in the insulator's conduction edge over the channel's valence edge was 0.68 eV off (root mean square), where 0.5 was allowed and predicting no change gives 0.70. A change of insulator was 0.69 eV off for electrons, against 0.64, and 0.87 for holes, against 0.92. Without silica, both were about twice as far off as predicting no change. Against internal photoemission, the conduction edges of insulators other than silica lay 0.5 eV too low on silicon, on average, and 0.5 eV too high on germanium. Barriers for holes were 0.7 eV too high on average, and Al₂O₃'s and HfO₂'s on silicon 0.9 to 2.3 eV too high. Nine of the alloy channels weren't compared, SiGe among them. The channel's gap, which the barrier for electrons subtracts, is unchecked, as are the density, the permittivity and the bonds.", "properties": {}}, "caveats": ["By our own rule, a cell is partly crystallised if its cations' strongest Bragg peak is over half a perfect crystal's. Glassy ones have 0.15 to 0.4 of it, and some lie between.", "The hybrid's gaps of these glasses can miss those of real films by about 2 eV either way. Silica's is 9.9 eV against a measured 8.9 (Afanas'ev and Stesmans, 2000)."], "quench_ps": 14.4, "partly_crystallised": false, "density_g_cm3": 4.195, "optical_permittivity_zz": 3.185, "gap_ev": {"r2scan": 2.585, "hse06": 3.663, "dielectric_dependent_pbe0": 5.02, "dielectric_dependent_pbe0_with_vibrations": 4.87}, "cations": {"Be": {"anions_around": 3.5, "median_bond_angstrom": 1.591}, "In": {"anions_around": 5.1, "median_bond_angstrom": 2.13}}, "largest_force_left_ev_angstrom": 0.032, "structure_from_learned_potential": {"lattice_angstrom": [[11.609, 0.0, 0.0], [0.0, 11.609, 0.0], [0.0, 0.0, 11.609]], "sites_fractional": [["In", 0.2645, 0.4808, 0.9088], ["Be", 0.2939, 0.8885, 0.0011], ["Be", 0.0443, 0.1056, 0.4446], ["Be", 0.5126, 0.0275, 0.0824], ["O", 0.0389, 0.7795, 0.4149], ["O", 0.1236, 0.6763, 0.2435], ["Be", 0.703, 0.7302, 0.8242], ["Be", 0.8814, 0.9583, 0.9611], ["In", 0.5128, 0.9558, 0.861], ["In", 0.411, 0.8894, 0.6202], ["Be", 0.1134, 0.8568, 0.8214], ["O", 0.9224, 0.5225, 0.9028], ["O", 0.9362, 0.3228, 0.0472], ["O", 0.4651, 0.194, 0.4499], ["O", 0.2241, 0.856, 0.891], ["O", 0.4939, 0.6692, 0.0563], ["O", 0.8068, 0.0135, 0.2429], ["O", 0.1213, 0.4117, 0.9835], ["Be", 0.3798, 0.1853, 0.1371], ["O", 0.807, 0.2679, 0.8529], ["Be", 0.8363, 0.2581, 0.9877], ["O", 0.7895, 0.4247, 0.1901], ["In", 0.3324, 0.6596, 0.1296], ["Be", 0.0152, 0.6316, 0.1555], ["Be", 0.756, 0.387, 0.5029], ["O", 0.041, 0.749, 0.7796], ["Be", 0.0587, 0.996, 0.1188], ["O", 0.9624, 0.3389, 0.2896], ["O", 0.5212, 0.9863, 0.2113], ["Be", 0.9874, 0.4471, 0.9989], ["O", 0.4966, 0.1647, 0.083], ["O", 0.4245, 0.417, 0.8642], ["In", 0.117, 0.6028, 0.685], ["Be", 0.7543, 0.7473, 0.4701], ["O", 0.3966, 0.3488, 0.2774], ["Be", 0.2357, 0.345, 0.6769], ["Be", 0.2979, 0.3695, 0.1732], ["In", 0.6323, 0.1698, 0.4155], ["Be", 0.8159, 0.1428, 0.8044], ["O", 0.9408, 0.6045, 0.6406], ["Be", 0.2151, 0.1082, 0.6195], ["Be", 0.9201, 0.3908, 0.1734], ["O", 0.8875, 0.413, 0.5001], ["O", 0.6769, 0.4036, 0.386], ["Be", 0.9053, 0.5574, 0.5138], ["In", 0.444, 0.1894, 0.6493], ["O", 0.4429, 0.563, 0.6827], ["Be", 0.1943, 0.1332, 0.2532], ["Be", 0.7243, 0.0744, 0.986], ["Be", 0.6625, 0.3319, 0.6501], ["O", 0.2093, 0.5773, 0.52], ["O", 0.1842, 0.2215, 0.6867], ["O", 0.812, 0.8423, 0.3927], ["In", 0.3594, 0.9345, 0.2618], ["O", 0.3668, 0.6358, 0.3121], ["O", 0.5521, 0.3248, 0.7076], ["Be", 0.1197, 0.7875, 0.1513], ["O", 0.9059, 0.8534, 0.6007], ["In", 0.7265, 0.9326, 0.6236], ["O", 0.9724, 0.9818, 0.4094], ["O", 0.3318, 0.1367, 0.2573], ["Be", 0.8203, 0.1563, 0.5543], ["O", 0.9865, 0.3249, 0.6904], ["Be", 0.3476, 0.6439, 0.6216], ["Be", 0.9214, 0.7433, 0.694], ["Be", 0.0768, 0.9001, 0.3439], ["O", 0.4235, 0.8132, 0.7871], ["O", 0.7728, 0.1673, 0.0619], ["O", 0.905, 0.6742, 0.238], ["O", 0.0419, 0.8943, 0.2052], ["O", 0.2567, 0.8278, 0.1224], ["In", 0.4977, 0.4852, 0.3338], ["O", 0.3351, 0.0497, 0.6233], ["In", 0.4936, 0.6535, 0.8746], ["O", 0.8244, 0.7584, 0.7884], ["Be", 0.4612, 0.7067, 0.4043], ["Be", 0.1237, 0.4951, 0.462], ["O", 0.8249, 0.0895, 0.6792], ["O", 0.7088, 0.2154, 0.2682], ["O", 0.114, 0.1659, 0.347], ["In", 0.6144, 0.6003, 0.6157], ["O", 0.0106, 0.5547, 0.4088], ["Be", 0.8322, 0.9881, 0.3754], ["O", 0.6712, 0.7721, 0.5703], ["O", 0.0575, 0.9731, 0.7926], ["O", 0.3574, 0.3492, 0.6375], ["In", 0.9316, 0.7046, 0.9241], ["O", 0.6471, 0.615, 0.794], ["O", 0.2738, 0.4945, 0.112], ["O", 0.6064, 0.5852, 0.227], ["O", 0.7545, 0.0495, 0.4746], ["O", 0.3155, 0.6512, 0.9181], ["O", 0.4953, 0.8169, 0.3332], ["O", 0.1652, 0.3423, 0.2092], ["O", 0.093, 0.3666, 0.4608], ["O", 0.3106, 0.2738, 0.063], ["Be", 0.9366, 0.853, 0.4635], ["O", 0.7243, 0.4499, 0.6349], ["Be", 0.0766, 0.2526, 0.7596], ["O", 0.1266, 0.0507, 0.545], ["Be", 0.2953, 0.7579, 0.8247], ["Be", 0.0119, 0.6716, 0.3356], ["In", 0.1133, 0.2412, 0.0433], ["O", 0.9473, 0.1835, 0.5153], ["O", 0.0444, 0.7188, 0.0556], ["O", 0.5403, 0.6043, 0.4541], ["O", 0.4047, 0.9597, 0.0118], ["Be", 0.6797, 0.8577, 0.0192], ["O", 0.8061, 0.0385, 0.8868], ["O", 0.0083, 0.5016, 0.13], ["O", 0.5629, 0.9791, 0.6731], ["O", 0.9993, 1.0, 0.0018], ["O", 0.6279, 0.8034, 0.9048], ["In", 0.2258, 0.7181, 0.4038], ["Be", 0.9735, 0.4159, 0.3951], ["O", 0.8262, 0.8496, 0.0178], ["Be", 0.5892, 0.6822, 0.1433], ["O", 0.219, 0.8962, 0.3592], ["Be", 0.3943, 0.2287, 0.3418], ["O", 0.6276, 0.9907, 0.0113], ["Be", 0.1386, 0.4531, 0.1243], ["Be", 0.0477, 0.0576, 0.8911], ["Be", 0.7307, 0.3435, 0.2742], ["O", 0.7217, 0.2558, 0.555], ["O", 0.0642, 0.1863, 0.8772], ["O", 0.2586, 0.7068, 0.703], ["Be", 0.4446, 0.4203, 0.716], ["Be", 0.0878, 0.2956, 0.3198], ["In", 0.7663, 0.565, 0.2946], ["O", 0.6574, 0.8013, 0.154], ["In", 0.9874, 0.0138, 0.638], ["In", 0.8516, 0.8438, 0.2], ["In", 0.8632, 0.4324, 0.7599], ["O", 0.38, 0.744, 0.5212], ["Be", 0.7671, 0.1284, 0.1887], ["Be", 0.9855, 0.3119, 0.5523], ["O", 0.7958, 0.6217, 0.4611], ["In", 0.4542, 0.2581, 0.9369], ["Be", 0.5733, 0.8683, 0.2403], ["O", 0.1478, 0.091, 0.1349], ["O", 0.4683, 0.1288, 0.8223], ["O", 0.183, 0.449, 0.7484]]}, "structure_after_r2scan": {"lattice_angstrom": [[11.857, 0.074, -0.222], [0.074, 11.413, 0.214], [-0.222, 0.214, 11.494]], "sites_fractional": [["In", 0.2646, 0.476, 0.9152], ["Be", 0.2929, 0.8914, 0.9965], ["Be", 0.0484, 0.0984, 0.4511], ["Be", 0.5088, 0.026, 0.0817], ["O", 0.0412, 0.7771, 0.4173], ["O", 0.1212, 0.6742, 0.2464], ["Be", 0.7025, 0.7307, 0.8256], ["Be", 0.8737, 0.9652, 0.9637], ["In", 0.5128, 0.952, 0.8592], ["In", 0.4133, 0.893, 0.6125], ["Be", 0.1069, 0.8495, 0.8288], ["O", 0.9147, 0.5253, 0.9034], ["O", 0.9355, 0.3213, 0.0452], ["O", 0.4737, 0.1952, 0.4512], ["O", 0.2247, 0.8578, 0.8839], ["O", 0.4924, 0.6737, 0.0519], ["O", 0.8095, 0.0219, 0.2386], ["O", 0.1159, 0.418, 0.9834], ["Be", 0.3763, 0.1872, 0.1378], ["O", 0.8105, 0.2719, 0.8429], ["Be", 0.834, 0.2626, 0.9811], ["O", 0.7933, 0.4274, 0.1884], ["In", 0.3357, 0.6618, 0.1233], ["Be", 0.0159, 0.6338, 0.1548], ["Be", 0.7564, 0.3869, 0.5035], ["O", 0.0401, 0.7405, 0.7807], ["Be", 0.0522, 0.0042, 0.1279], ["O", 0.9658, 0.332, 0.2892], ["O", 0.5178, 0.9843, 0.2124], ["Be", 0.9843, 0.4491, 0.9986], ["O", 0.4895, 0.1648, 0.0851], ["O", 0.4276, 0.4234, 0.8683], ["In", 0.1194, 0.6029, 0.6815], ["Be", 0.7583, 0.7489, 0.466], ["O", 0.3988, 0.3485, 0.2742], ["Be", 0.2396, 0.3444, 0.6781], ["Be", 0.2954, 0.3714, 0.1761], ["In", 0.6371, 0.1761, 0.4151], ["Be", 0.8114, 0.144, 0.8002], ["O", 0.9417, 0.5988, 0.6389], ["Be", 0.2179, 0.106, 0.6207], ["Be", 0.9203, 0.3885, 0.1721], ["O", 0.8857, 0.4075, 0.4969], ["O", 0.6771, 0.3994, 0.3829], ["Be", 0.9045, 0.5538, 0.5097], ["In", 0.4511, 0.1929, 0.6437], ["O", 0.446, 0.5678, 0.6873], ["Be", 0.1976, 0.1302, 0.2622], ["Be", 0.7127, 0.0815, 0.9822], ["Be", 0.668, 0.3336, 0.6561], ["O", 0.2021, 0.5716, 0.5182], ["O", 0.1883, 0.2196, 0.6855], ["O", 0.8172, 0.845, 0.3894], ["In", 0.3596, 0.9303, 0.2607], ["O", 0.3675, 0.6349, 0.3101], ["O", 0.5557, 0.3328, 0.7044], ["Be", 0.1201, 0.7894, 0.1518], ["O", 0.9093, 0.8509, 0.5991], ["In", 0.7286, 0.9297, 0.6265], ["O", 0.9762, 0.9827, 0.4076], ["O", 0.3329, 0.1353, 0.2604], ["Be", 0.8234, 0.1533, 0.5558], ["O", 0.9922, 0.3243, 0.6912], ["Be", 0.3521, 0.6506, 0.6273], ["Be", 0.9204, 0.7388, 0.6919], ["Be", 0.0784, 0.8998, 0.346], ["O", 0.4215, 0.8125, 0.7839], ["O", 0.7592, 0.1794, 0.0532], ["O", 0.908, 0.6766, 0.2328], ["O", 0.0415, 0.8936, 0.2071], ["O", 0.2544, 0.8302, 0.1204], ["In", 0.5031, 0.4818, 0.3315], ["O", 0.3393, 0.0559, 0.6141], ["In", 0.4912, 0.6431, 0.8715], ["O", 0.8202, 0.7585, 0.782], ["Be", 0.4598, 0.7011, 0.4059], ["Be", 0.1174, 0.491, 0.4621], ["O", 0.8267, 0.0832, 0.6814], ["O", 0.7004, 0.2191, 0.2606], ["O", 0.1233, 0.1613, 0.3586], ["In", 0.6163, 0.6012, 0.6182], ["O", 0.0046, 0.5508, 0.4073], ["Be", 0.8359, 0.9936, 0.3735], ["O", 0.6767, 0.7715, 0.5636], ["O", 0.0314, 0.9607, 0.8161], ["O", 0.3585, 0.3515, 0.6423], ["In", 0.9282, 0.7071, 0.9242], ["O", 0.6462, 0.615, 0.7981], ["O", 0.2683, 0.4985, 0.1128], ["O", 0.6071, 0.5809, 0.2239], ["O", 0.7606, 0.0511, 0.4726], ["O", 0.3154, 0.6492, 0.916], ["O", 0.4975, 0.8121, 0.3355], ["O", 0.167, 0.3415, 0.2131], ["O", 0.0894, 0.3607, 0.4648], ["O", 0.3058, 0.2781, 0.0598], ["Be", 0.9411, 0.8526, 0.4636], ["O", 0.7289, 0.4521, 0.6322], ["Be", 0.086, 0.252, 0.759], ["O", 0.127, 0.0363, 0.5603], ["Be", 0.2955, 0.7598, 0.8198], ["Be", 0.0125, 0.6718, 0.336], ["In", 0.1146, 0.2426, 0.0435], ["O", 0.9506, 0.1764, 0.522], ["O", 0.0471, 0.7231, 0.0521], ["O", 0.537, 0.5954, 0.4581], ["O", 0.4035, 0.9584, 0.0073], ["Be", 0.68, 0.8594, 0.0207], ["O", 0.7916, 0.0422, 0.8874], ["O", 0.0068, 0.5023, 0.1299], ["O", 0.5652, 0.9775, 0.6676], ["O", 0.9821, 0.0198, 0.015], ["O", 0.6318, 0.8055, 0.9044], ["In", 0.2281, 0.7129, 0.4013], ["Be", 0.9704, 0.4097, 0.3939], ["O", 0.8241, 0.8507, 0.0188], ["Be", 0.5875, 0.6842, 0.1409], ["O", 0.2204, 0.8956, 0.358], ["Be", 0.3979, 0.2266, 0.3421], ["O", 0.6231, 0.9934, 0.0138], ["Be", 0.1358, 0.4557, 0.1253], ["Be", 0.0399, 0.0581, 0.9018], ["Be", 0.7279, 0.3469, 0.2689], ["O", 0.7244, 0.2547, 0.5611], ["O", 0.0768, 0.182, 0.8774], ["O", 0.2571, 0.7093, 0.6973], ["Be", 0.4466, 0.4239, 0.7168], ["Be", 0.091, 0.2924, 0.3247], ["In", 0.7702, 0.5709, 0.286], ["O", 0.6568, 0.8011, 0.1574], ["In", 0.9876, 0.0093, 0.6478], ["In", 0.8545, 0.8507, 0.2011], ["In", 0.873, 0.4359, 0.7541], ["O", 0.3818, 0.7425, 0.5201], ["Be", 0.7602, 0.136, 0.1821], ["Be", 0.9872, 0.3063, 0.555], ["O", 0.7964, 0.6213, 0.4543], ["In", 0.4532, 0.2573, 0.9345], ["Be", 0.5738, 0.8656, 0.2435], ["O", 0.1475, 0.0905, 0.1435], ["O", 0.4749, 0.1305, 0.8197], ["O", 0.1864, 0.4442, 0.7515]]}, "run_times": ["r²SCAN and HSE06 on the channel's crystal in our DFT code (8 atoms): 26 s on 16 vCPUs (Intel Xeon).", "melt, quench and vibrations of the glass with PET-MAD, 6 runs (142 atoms): 2,126 to 3,503 s each on 4 vCPUs (AMD EPYC, Intel Xeon).", "r²SCAN relaxation of the glass in our DFT code, 6 runs (142 atoms): 213 to 849 s each on 16 vCPUs (AMD EPYC).", "levels of the glass in our DFT code, once with HSE06 and twice with dielectric-dependent PBE0, 6 runs (142 atoms): 196 to 513 s each on 16 vCPUs (AMD EPYC).", "melt and quench of the insulator on the channel with PET-MAD, 10 runs (261 atoms): 742 to 6,594 s each on 16 vCPUs (AMD EPYC, Intel Xeon).", "r²SCAN relaxation of the stack in our DFT code, 10 runs (261 atoms): 170 to 420 s each on 16 vCPUs (AMD EPYC, Intel Xeon)."]}